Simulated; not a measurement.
{"formula": "TlAgCu2F8", "space_group": "I422", "property": "magnetic ground state among collinear orders", "method": {"name": "r²SCAN+U (U = 3 eV on Cu)", "program": "dft", "known_error": "It can choose the wrong order, or give one to a crystal that really has none, and on three antiferromagnets of divalent Cu in our tests, r²SCAN with a U made the strongest coupling 1.3 to 1.9 times the measured one. Its competing phases and elements may have used any of our builds. Put on one zero, their energies agreed within 0.13 meV per atom in nine of ten, but about one magnetic run in fifty ended in another state."}, "notes": ["The moments are spins alone, and a site's is that within a sphere whose radius is about 0.4 of its atom's shortest bond.", "The values with spin–orbit coupling rest on a further run, with no atom moved and the spins started along c. All the others leave it out.", "In our tests on five chlorides and bromides, the gap in r²SCAN with a U was up to 1.5 eV too narrow. We have tested no fluoride, whose gap may be several eV too narrow.", "With spin–orbit coupling a gap in r²SCAN+U is usually too narrow, so it needn't be nearer the real one than the gap without.", "Where Cu is beyond divalent, the gap and the moments can be false: r²SCAN with a U gave both to LaCuO₃, whose films are paramagnetic metals (Wang et al., arXiv:2504.07369, 2025)."], "caution": "Some of these results are doubtful; see the notes after them.", "structure": {"cell": {"a": 5.468, "c": 10.247}, "sites": [["Tl", "2a", 0, 0, 0], ["Ag", "2b", 0, 0, 0.5], ["Cu", "4d", 0, 0.5, 0.25], ["F", "16k", 0.1617, 0.3054, 0.1231]], "relaxed_in": "r²SCAN+U (U = 3 eV on Cu)", "starting_structure": "a calculated one, made by putting other elements into a structure from the Materials Project or the Crystallography Open Database and relaxing it with the learned potential PET-OMat"}, "values": {"magnetic_order": "antiferromagnetic", "kind_of_order_is_decided_in_this_method": false, "net_moment_μB_per_formula_unit": 0.0, "site_moments_μB": {"Cu": [0.78, -0.78], "F": [0.05, -0.05]}, "with_spin_orbit": {"sizes_of_spin_moments_μB": {"Cu": 0.78}}, "without_it_on_the_same_k_points": {"sizes_of_spin_moments_μB": {"Cu": 0.78}}, "list_of_orders": [{"order": "the ground state's order (spins opposed in none of the Cu–Cu pairs at 3.87 Å and all at 5.12 Å)", "energy_meV_per_magnetic_atom": -0.5}, {"order": "spins opposed in all of the Cu–Cu pairs at 3.87 Å and none at 5.12 Å", "energy_meV_per_magnetic_atom": -0.2}, {"order": "spins opposed in half of the Cu–Cu pairs at 3.87 Å and none at 5.12 Å", "energy_meV_per_magnetic_atom": -0.1}, {"order": "spins opposed in half of the Cu–Cu pairs at 3.87 Å and half at 5.12 Å", "energy_meV_per_magnetic_atom": 0.0}, {"order": "parallel spins", "energy_meV_per_magnetic_atom": 0}]}, "ground_state": {"method": "r²SCAN+U", "program": "dft", "energy_above_hull_meV_per_atom": 5}, "notes_on_the_results": {"notes": ["By their coarse meshes of k-points, the list's energies can be several meV off.", "The lowest orders that were compared lie within 1 meV per magnetic atom of each other, so in this method the crystal would order only below about 10 K, if at all, unless other pairs of spins couple more strongly.", "The magnetic order is undecided, since the lowest states are too close to rank with confidence. One of them has a net moment of 2.0 μB per formula unit, and the values are for another. Spins are parallel out to 3.87 Å, and opposed in all of the Cu–Cu pairs at 5.12 Å and in none at 5.47 Å. The spins form alternating (001) layers, 5.1 Å apart.", "This is the lowest state found from nine collinear starts. The list's distances and energies, per Cu, are from rougher runs with fewer k-points, on the structure relaxed from parallel spins. With the full k-points, and relaxed only where that promised a gain, this state lies 0.5 meV per Cu below parallel spins. Relaxing this order promised next to no gain, so its structure is the one to which the parallel start relaxed. In the rougher runs, an opposed order at 0.0 meV per Cu has a gap in r²SCAN+U that is 0.05 eV wider than parallel spins'. The list leaves out further states, from +0.3 up.", "The electrons with a U may settle in several states, and this is the lowest that a search found in this cell."]}}